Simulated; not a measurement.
{"formula": "CuGa5O8", "space_group": "F-43m", "property": "electric field gradients and quadrupole couplings", "method": {"name": "r²SCAN", "program": "dft", "known_error": "In our tests on 74 crystals, 83 quadrupole couplings of various elements lay typically 10% from the measured ones, and within 25% four times in five, though small ones can be far off."}, "notes": ["The gradients are for atoms at rest. Vzz is the tensor's principal value of largest size. A coupling is the size of eQVzz/h, for the isotope's tabulated quadrupole moment Q (Stone, IAEA, INDC(NDS)-0833, 2021). A site's number counts its element's sites in the structure's order.", "The remaining notes are on the crystal's structure and ground state.", "r²SCAN binds monovalent Cu in oxides too weakly against divalent Cu and the metal, by about 0.1 eV for each Cu atom in our test against measurement. So it makes Cu₂O unstable against CuO and Cu, though the real one is stable.", "r²SCAN puts Cu's and Ag's filled d levels too high, so such a compound's gap is typically 0.8 to 1.5 eV too narrow, and can close."], "caution": "Some of these results are doubtful; see the notes after them.", "structure": {"cell": {"a": 8.326}, "sites": [["Cu", "4a", 0, 0, 0], ["Ga", "4c", 0.25, 0.25, 0.25], ["Ga", "16e", 0.6284, 0.6284, 0.6284], ["O", "16e", 0.3833, 0.3833, 0.3833], ["O", "16e", 0.862, 0.862, 0.862]], "relaxed_in": "r²SCAN", "starting_structure": "a calculated one from the Alexandria database"}, "values": {"sites": {"Cu": {"Vzz_1e21_V_per_m2": 0.0}, "Ga1": {"Vzz_1e21_V_per_m2": 0.0}, "Ga2": {"Vzz_1e21_V_per_m2": -1.07, "asymmetry": 0.0, "Vzz_axis": "along ⟨111⟩", "isotope": "69Ga", "quadrupole_coupling_size_MHz": 4.41, "highest_NQR_line_MHz": 2.2}, "O1": {"Vzz_1e21_V_per_m2": 5.86, "asymmetry": 0.0, "isotope": "17O", "quadrupole_coupling_size_MHz": 3.63, "highest_NQR_line_MHz": 1.09}, "O2": {"Vzz_1e21_V_per_m2": -1.32, "asymmetry": 0.0, "isotope": "17O", "quadrupole_coupling_size_MHz": 0.82, "highest_NQR_line_MHz": 0.246}}}, "ground_state": {"method": "r²SCAN", "program": "dft", "energy_above_hull_meV_per_atom": 82, "magnetic_order": "none"}, "notes_on_the_results": {"notes": ["By Löwdin's projections, Ga2's p orbital along the axis of Vzz holds 0.43 electrons, and the two across it 0.42 each on average. These counts move charge from anions to cations, so they compare only between sites with like neighbours, and to about 0.03 electron. In our tests an imbalance of under 0.2 electron followed the gradient poorly.", "At O1 and O2, a coarser mesh of k-points may change the gradient by up to a quarter, or by 0.04 × 10²¹ V/m² where it is small."]}, "run_times": {"this_property": ["r²SCAN single point with electric field gradients, 2 runs (14 atoms): 14 s (9×9×9 k-mesh) and 21 s (11×11×11 k-mesh) on 4 vCPUs (AMD EPYC).", "r²SCAN single point (14 atoms, 9×9×9 k-mesh): 21 s on 4 vCPUs (AMD EPYC).", "Together these used 3.7 vCPU-minutes."]}}